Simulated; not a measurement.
{"formula": "ScTeSe", "space_group": "Cmcm", "property": "electric field gradients and quadrupole couplings", "method": {"name": "r²SCAN+rVV10", "program": "dft", "known_error": "In our tests on 74 crystals, 83 quadrupole couplings of various elements lay typically 10% from the measured ones, and within 25% four times in five, though small ones can be far off."}, "notes": ["The gradients are for atoms at rest. Vzz is the tensor's principal value of largest size. A coupling is the size of eQVzz/h, for the isotope's tabulated quadrupole moment Q (Stone, IAEA, INDC(NDS)-0833, 2021).", "Spin–orbit coupling is left out, which can move the gradients at and beside Te. In our tests it moved some heavy elements' by next to nothing, and Bi's in Bi₂Se₃ by over half."], "caution": "Some of these results are doubtful; see the notes after them.", "structure": {"cell": {"a": 4.023, "b": 14.558, "c": 5.429}, "sites": [["Sc", "4c", 0, 0.1854, 0.25], ["Te", "4c", 0, 0.5355, 0.25], ["Se", "4c", 0, 0.81, 0.25]], "relaxed_in": "r²SCAN+rVV10", "starting_structure": "a calculated one from the Alexandria database"}, "values": {"sites": {"Sc": {"Vzz_1e21_V_per_m2": 1.07, "asymmetry": 0.01, "Vzz_axis": "along c (towards a neighbouring Se)", "isotope": "45Sc", "quadrupole_coupling_size_MHz": 5.67, "highest_NQR_line_MHz": 1.22}, "Te": {"Vzz_1e21_V_per_m2": 62.1, "asymmetry": 0.31}, "Se": {"Vzz_1e21_V_per_m2": 2.88, "asymmetry": 0.13}}}, "ground_state": {"method": "r²SCAN+rVV10", "program": "dft", "energy_above_hull_meV_per_atom": 68, "magnetic_order": "none"}, "notes_on_the_results": {"notes": ["At Te and Se, a coarser mesh of k-points may change the gradient by up to a quarter, or by 0.04 × 10²¹ V/m² where it is small."]}, "run_times": {"this_property": ["r²SCAN+rVV10 single point with electric field gradients, 2 runs (6 atoms): 14 s (1,296 k-points) and 18 s (2,560 k-points) on 16 vCPUs (AMD EPYC)."]}}